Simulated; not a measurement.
{"formula": "Mg2Pd5Si3", "space_group": "Cmc2_1", "property": "relaxed structure and formation energy", "method": {"name": "r²SCAN", "program": "dft", "known_error": "On alloys and other crystals with few anions or none in our tests, it missed measured formation enthalpies by 0.05 eV per atom and volumes by 1.5% on average. Its competing phases and elements may have used any of our builds. Put on one zero, their energies agreed within 0.13 meV per atom in nine of ten, but about one magnetic run in fifty ended in another state."}, "notes": ["A learned potential took the relaxation's first steps, and DFT finished it. No distortion of lower symmetry was looked for, except any that an order of spins or orbitals brings, so the crystal may be unstable against one.", "The hull is built from a list of measured and predicted phases of these elements, in the same method. Most of those were relaxed by a learned potential and then loosely by DFT, which in a few left the potential's cell as it was.", "In our tests the cohesive energies of 22 transition metals missed by 0.4 eV per atom on average, and a compound carries its elements' errors in proportion.", "The states at the Fermi level are averaged over about 0.1 eV.", "A label such as Mg1 counts that element's sites, in the structure's order.", "The formation energy is relative to hcp Mg, fcc Pd (ferromagnetic in r²SCAN, unlike the real metal; the moments lower that metal by about 10 meV per Pd atom) and diamond Si.", "Our list of phases has no other structure of this formula, so none was compared."], "structure": {"cell": {"a": 4.007, "b": 23.095, "c": 6.557}, "sites": [["Mg", "4a", 0, 0.0207, 0], ["Mg", "4a", 0, 0.3194, 0.1281], ["Pd", "4a", 0, 0.0985, 0.6232], ["Pd", "4a", 0, 0.2044, 0.9257], ["Pd", "4a", 0, 0.2111, 0.3565], ["Pd", "4a", 0, 0.3823, 0.4952], ["Pd", "4a", 0, 0.4472, 0.8487], ["Si", "4a", 0, 0.1135, 0.244], ["Si", "4a", 0, 0.2768, 0.6445], ["Si", "4a", 0, 0.4538, 0.217]], "relaxed_in": "r²SCAN", "before_relaxation": {"source": "a calculated one from the Alexandria database", "space_group": "Cmc2_1", "cell": {"a": 4.025, "b": 23.392, "c": 6.584}, "sites": [["Mg", "4a", 0, 0.0208, 0], ["Mg", "4a", 0, 0.3192, 0.1253], ["Pd", "4a", 0, 0.0989, 0.624], ["Pd", "4a", 0, 0.2043, 0.9193], ["Pd", "4a", 0, 0.2107, 0.3559], ["Pd", "4a", 0, 0.3825, 0.4928], ["Pd", "4a", 0, 0.4477, 0.846], ["Si", "4a", 0, 0.1135, 0.242], ["Si", "4a", 0, 0.2777, 0.6417], ["Si", "4a", 0, 0.4543, 0.2158]]}}, "values": {"formation_energy_eV_per_atom": -0.62, "energy_above_hull_meV_per_atom": 36, "cohesive_energy_eV_per_atom": 4.41, "band_gap_eV": 0.0, "states_at_fermi_level_per_eV_per_atom": 0.3, "unenhanced_sommerfeld_coefficient_mJ_per_K2_per_mol_of_atoms": 0.7, "density_g_per_cm3": 7.28, "volume_Å3_per_atom": 15.17, "magnetic_order": "none", "dimensions_of_bonding": 3, "is_polar": true, "nearest_neighbours_Å": {"Pd–Si": 2.37, "Mg–Si": 2.67, "Mg–Pd": 2.76}, "neighbours": {"Mg1": "5 Si (1 at 2.67, 2 at 2.79 and 2 at 2.90 Å) and 8 Pd at 2.81 to 3.13 Å", "Mg2": "9 Pd at 2.76 to 2.97 Å and 2 Si at 2.99 Å [1 more Si at 3.16 Å]", "Pd1": "3 Si (2 at 2.42 and 1 at 2.51 Å), 4 Mg (2 at 2.76, 1 at 2.87 and 1 at 3.05 Å) and 6 Pd at 2.89 to 3.19 Å", "Pd2": "4 Si (1 at 2.49, 2 at 2.50 and 1 at 2.96 Å), 6 Pd (3 at 2.83, 2 at 2.87 and 1 at 3.15 Å) and 3 Mg (2 at 2.85 and 1 at 2.97 Å)", "Pd3": "4 Si (1 at 2.37, 1 at 2.42 and 2 at 2.45 Å), 3 Mg (2 at 2.77 and 1 at 2.91 Å) and 3 Pd at 2.83 Å", "Pd4": "4 Si (1 at 2.46, 2 at 2.59 and 1 at 2.63 Å), 3 Pd (1 at 2.76 and 2 at 2.87 Å) and 3 Mg (1 at 2.81 and 2 at 3.00 Å)", "Pd5": "4 Si (1 at 2.42, 1 at 2.44 and 2 at 2.54 Å), 3 Pd (1 at 2.76 and 2 at 2.89 Å) and 4 Mg (2 at 2.81 and 2 at 3.13 Å)", "Si1": "7 Pd (6 at 2.37 to 2.59 and 1 at 2.96 Å) and 1 Mg at 2.67 Å", "Si2": "7 Pd at 2.42 to 2.63 Å and 2 Mg at 2.99 Å [1 more Mg at 3.32 Å]", "Si3": "5 Pd (3 at 2.42, 1 at 2.44 and 1 at 2.46 Å) and 4 Mg (2 at 2.79 and 2 at 2.90 Å) [1 more Mg at 3.16 Å]"}, "shortest_distances_of_other_pairs_Å": {"Si–Si": 3.3, "Mg–Mg": 3.42}, "lowest_mixture_of_other_formulas": [{"formula": "Mg6Pd16Si7", "space_group": "Fm-3m", "share_of_atoms": 0.458, "formation_energy_eV_per_atom": -0.707, "structure_is_by_analogy": true}, {"formula": "Mg4Pd7Si6", "space_group": "Im-3m", "share_of_atoms": 0.447, "formation_energy_eV_per_atom": -0.599, "structure_is_by_analogy": true}, {"formula": "Pd2Si", "space_group": "P-62m", "share_of_atoms": 0.095, "formation_energy_eV_per_atom": -0.683, "structure_is_from": "the Materials Project"}], "energy_above_that_mixture_meV_per_atom": 36}, "notes_on_the_results": {"notes": ["No lower state came from starting with parallel spins.", "Its electrons could fill whole bands, but these overlap the next by at least 1.96 eV."]}, "run_times": {"relaxation_and_ground_state": ["The learned potential PET-MAD, first guess at the structure, which DFT may not use (20 atoms): 12 s on 4 vCPUs (AMD EPYC).", "r²SCAN single point, 4 runs (20 atoms): from 22 s (36 k-points, spin-polarised) to 96 s (360 k-points) on 4 vCPUs, summing to 3.9 min.", "r²SCAN single point (20 atoms, 120 k-points, spin-polarised, light settings): 25 s on 16 vCPUs (Intel Xeon).", "r²SCAN relaxation (20 atoms, 120 k-points, 7 steps): 99 s on 4 vCPUs (AMD EPYC).", "r²SCAN relaxation (20 atoms, 360 k-points, 4 steps): 27 s on 16 vCPUs (AMD EPYC).", "r²SCAN single point with band energies (20 atoms, 144 k-points, bands at 174 k-points): 45 s on 16 vCPUs (AMD EPYC).", "Together these used 49 vCPU-minutes."]}}